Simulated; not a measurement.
{"formula": "LaCu3Se3", "space_group": "R-3", "property": "band gap under pressure", "method": {"name": "r²SCAN, from cells of slightly less and more volume with the shape and atoms relaxed, at 0 K", "program": "dft", "known_error": "In our tests of r²SCAN on nine mostly stiff crystals without moments, the gap's dE/d ln V was on average 1.0 eV from the measured one and its dE/dP 7 meV per GPa, though a soft crystal's error per GPa can be many times that."}, "notes": ["The remaining notes are on the crystal's structure and ground state.", "r²SCAN puts Cu's and Ag's filled d levels too high, so such a compound's gap is typically 0.6 to 1.1 eV too narrow, and can close."], "caution": "Some of these results are doubtful; see the notes after them.", "structure": {"cell": {"a": 7.06, "c": 20.625}, "sites": [["La", "6c", 0, 0, 0.1665], ["Cu", "18f", 0.0034, 0.3521, 0.6249], ["Se", "18f", 0.0011, 0.3233, 0.4123]], "relaxed_in": "r²SCAN", "starting_structure": "a calculated one from the Alexandria database"}, "values": {"gap_slope_with_pressure_meV_per_GPa": -11.1, "gap_slope_with_log_volume_eV": 0.71, "least_direct_gap_slope_with_log_volume_eV": -2.15, "hydrostatic_bulk_modulus_GPa": 64.2}, "ground_state": {"method": "r²SCAN", "program": "dft", "energy_above_hull_meV_per_atom": 38, "band_gap_eV": 1.31, "magnetic_order": "none"}, "notes_on_the_results": {"notes": ["With 2% less and more volume (steps of 0.02 in ln V), and the shape and atoms relaxed, the pressure changes by +1.34 and −1.23 GPa, which is a bulk modulus of 64.2 GPa. Each 1% of volume changes a by 0.35% and c by 0.31%.", "The r²SCAN gap changes by −14 meV when squeezed and by +15 meV when stretched, so dE/d ln V is 0.71 eV and dE/dP is −11.1 meV per GPa.", "The least direct gap changes by +42 meV when squeezed and by −44 meV when stretched, so its dE/d ln V is −2.15 eV and its dE/dP is 33.5 meV per GPa.", "A slope of under 1 eV in the volume is within the method's error, so even its sign is unsure."]}, "run_times": {"this_property": ["r²SCAN relaxation in a fixed cell, 5 runs (14 atoms, 162 k-points): from 10 s (1 step) to 23 s (4 steps) on 16 vCPUs (AMD EPYC), summing to 84 s.", "r²SCAN single point with band energies, 3 runs (14 atoms, 50 k-points, bands at 15 k-points): 18 to 19 s each on 4 vCPUs (AMD EPYC), summing to 55 s.", "Together these used 26 vCPU-minutes."]}}